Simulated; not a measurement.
{"formula": "TiAgIn2", "space_group": "P4/mmm", "property": "orbital make-up of the electronic states", "method": {"name": "r²SCAN, with Löwdin's projections of the states", "program": "our DFT code", "known_error": "In our tests on 61 crystals, our DFT code and VASP agreed within 0.05 eV on a centre and 1 point on a share nine times in ten, but another choice of orbitals often changes a share by 10 to 60% of itself, and typically moves a centre by 0.1 eV, or by 0.3 for an early metal's d and 0.7 for a metal's p."}, "notes": ["Our DFT code projects the states on free atoms' orbitals, made orthogonal by Löwdin's method, and our own script averages over energy, so counts and shares are approximate.", "A shell's centre is the mean energy of the middle 80% of its filled states, over all its element's atoms, and its marks are the means around their 10% and 90% points. Its count includes its share of the bonds, so a formally empty shell has one too.", "Energies are from the Fermi level, and states are counted down to −12 eV, or −17 for Ti 3d, In 5s and In 5p. A shell may have gaps between its marks, so its centre is a mean and needn't be a level. Weight in a distant band can pull a mark far out, and the centre too.", "Densities of states are of both spins, and are converged to about 5%, except beside narrow peaks and in dips. Those at the Fermi level are averaged over about 0.1 eV, so beside a steep edge they take in its tail.", "The rest of the states lies in shells that aren't named, such as most elements' outer s, or in no orbital, as between the atoms. Most metals' empty p shells aren't projected on, so their neighbours' counts and shares take in part of that weight.", "These states are calculated without spin–orbit coupling, which would split In 5p.", "The remaining notes are on the crystal's structure and ground state.", "r²SCAN can give a metal moments that are too large, or that the real one lacks, and can choose the wrong order."], "structure": {"cell": {"a": 4.385, "c": 4.048}, "sites": [["Ti", "1a", 0, 0, 0], ["Ag", "1c", 0.5, 0.5, 0], ["In", "2e", 0, 0.5, 0.5]], "relaxed_in": "r²SCAN", "starting_structure": "a calculated one from the Alexandria database"}, "values": {"filled_shells": {"Ti 3d": {"electrons_per_atom": 3.0, "centre_eV": -1.21, "lower_mark_eV": -4.2, "upper_mark_eV": -0.3}, "Ag 4d": {"electrons_per_atom": 9.7, "centre_eV": -5.25, "lower_mark_eV": -5.9, "upper_mark_eV": -4.0}, "In 5s": {"electrons_per_atom": 1.2, "centre_eV": -5.99, "lower_mark_eV": -8.8, "upper_mark_eV": -2.0}, "In 5p": {"electrons_per_atom": 2.4, "centre_eV": -3.33, "lower_mark_eV": -7.3, "upper_mark_eV": -0.8}}, "states_at_the_fermi_level_per_eV_per_atom": 0.33, "mean_states_per_eV_per_atom_in_ranges_from_the_fermi_level": {"−1.5 to 0 eV": 0.62, "−0.3 to 0 eV": 0.38, "0 to 0.3 eV": 0.4, "0 to 1.5 eV": 0.68}, "shares_at_the_fermi_level_percent": {"Ti 3d": 64, "In 5p": 24, "Ag 4d": 3, "In 5s": 3, "the rest": 7}, "states_at_the_fermi_level_per_eV_per_atom_of_its_element": {"Ti 3d": 0.85, "Ag 4d": 0.041, "In 5s": 0.017, "In 5p": 0.16}}, "ground_state": {"method": "r²SCAN", "program": "our DFT code", "energy_above_hull_meV_per_atom": 33, "magnetic_order": "antiferromagnetic"}, "notes_on_the_results": {"notes": ["Within 1.5 eV of the Fermi level the density of states, per eV and atom and averaged over about 0.1 eV, is highest (1.61) at +1.25 eV. Within 1.5 eV of the Fermi level it is lowest (0.24) at +0.75 eV."]}, "run_times": {"this_property": ["Our DFT code, r²SCAN single point with density of states (8 atoms, 324 k-points, 1,936-point k-mesh for the density of states, spin-polarised): 24 s on 16 vCPUs (AMD EPYC)."]}}